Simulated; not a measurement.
{"series": "recombinative desorption, as the site's atoms change (reaction: Br* + H* → HBr(g); crystal: Si; face: (001)-2×1 with rebonded SB steps; cover of the other sites: none; site: two neighbouring rebonded atoms at a step's foot)", "what_changes": "the site's atoms", "about": "These values are gathered from the members' own records, and the series may have further members that aren't given here. A pair of members is compared in the methods that have both. The methods disagree on it if two put it in opposite orders, each by more than any stated margin, and it's otherwise too close to tell if one is within that margin. Signs are counted likewise. A percentage is null where the mean size is within the margin. Agreement between methods doesn't show that they're right.", "quantities": [{"quantity": "the largest rise on the whole way from the reactants to the products, any desorption included, in eV", "methods_and_checks": ["Plane-wave PAW DFT on slabs in the DFT code, with no zero-point terms. A learned potential proposed the structures, r²SCAN+rVV10 converged them, and any other method is a single point on those. This sort of step missed our check against measurements. Against 6 measured barriers to the desorption of H₂ from Si, Ge and diamond, and of HCl and HBr from Ge, with zero-point terms added and the lowest of our mechanisms for each, r²SCAN+rVV10 was off by 0.33 eV on average (15% of their mean size), and too high in 4. On the same structures the error was 0.34 eV (15%) in HSE06-D3(BJ), 0.43 eV (19%) in rev-vdW-DF2, 0.49 eV (21%) in RPBE. Of 8 differences over 0.3 eV between those cases, r²SCAN+rVV10 had the right sign in 8, and was off by 0.63 eV (39%) on average. Most of the references rest on desorption peaks with an assumed prefactor, and are uncertain by about 15%. The largest misses, on diamond, are each for one mechanism. RPBE has no dispersion term, so can put a state that dispersion binds, as it does a large adsorbed molecule, far too high. The methods' agreement is therefore also counted without it."], "members": [{"member": "at two neighbouring rebonded atoms at a step's foot (Ge–Br and Ge–H)", "note": "No saddle was found. Its own record lists a doubt.", "r²SCAN+rVV10": 2.31, "HSE06-D3(BJ)": 2.31, "rev-vdW-DF2": 1.97, "RPBE": 1.63}, {"member": "at two neighbouring rebonded atoms at a step's foot (Si–Br and Ge–H)", "note": "No saddle was found. Its own record lists a doubt.", "r²SCAN+rVV10": 2.68, "HSE06-D3(BJ)": 2.68, "rev-vdW-DF2": 2.33, "RPBE": 1.98}, {"member": "at two neighbouring rebonded atoms at a step's foot (Si–Br and Si–H)", "note": "Other bonds changed too, so its value isn't this step's."}], "agreement": {"margin": 0.03, "all methods but RPBE": {"on_each_member's_sign": {"agree": 2, "disagree": 0}, "on_each_pair's_order": {"agree": 1, "disagree": 0}}, "all methods": {"on_each_member's_sign": {"agree": 2, "disagree": 0}, "on_each_pair's_order": {"agree": 1, "disagree": 0}}, "HSE06-D3(BJ) against r²SCAN+rVV10": {"on_each_member's_sign": {"agree": 2, "disagree": 0}, "on_each_pair's_order": {"agree": 1, "disagree": 0}, "mean_difference": 0.0, "mean_absolute_difference_as_percent_of_the_mean_size": 0.0, "mean_absolute_difference_in_changes_between_members_as_percent_of_their_mean_size": 0.0}, "rev-vdW-DF2 against r²SCAN+rVV10": {"on_each_member's_sign": {"agree": 2, "disagree": 0}, "on_each_pair's_order": {"agree": 1, "disagree": 0}, "mean_difference": -0.345, "mean_absolute_difference_as_percent_of_the_mean_size": 13.8, "mean_absolute_difference_in_changes_between_members_as_percent_of_their_mean_size": 2.7}, "RPBE against r²SCAN+rVV10": {"on_each_member's_sign": {"agree": 2, "disagree": 0}, "on_each_pair's_order": {"agree": 1, "disagree": 0}, "mean_difference": -0.69, "mean_absolute_difference_as_percent_of_the_mean_size": 27.7, "mean_absolute_difference_in_changes_between_members_as_percent_of_their_mean_size": 5.4}}}, {"quantity": "the reaction energy, in eV", "methods_and_checks": ["Plane-wave PAW DFT on slabs in the DFT code, with no zero-point terms. A learned potential proposed the structures, r²SCAN+rVV10 converged them, and any other method is a single point on those. This sort of step missed our check against measurements. Against 6 measured barriers to the desorption of H₂ from Si, Ge and diamond, and of HCl and HBr from Ge, with zero-point terms added and the lowest of our mechanisms for each, r²SCAN+rVV10 was off by 0.33 eV on average (15% of their mean size), and too high in 4. On the same structures the error was 0.34 eV (15%) in HSE06-D3(BJ), 0.43 eV (19%) in rev-vdW-DF2, 0.49 eV (21%) in RPBE. Of 8 differences over 0.3 eV between those cases, r²SCAN+rVV10 had the right sign in 8, and was off by 0.63 eV (39%) on average. Most of the references rest on desorption peaks with an assumed prefactor, and are uncertain by about 15%. The largest misses, on diamond, are each for one mechanism. RPBE has no dispersion term, so can put a state that dispersion binds, as it does a large adsorbed molecule, far too high. The methods' agreement is therefore also counted without it."], "members": [{"member": "at two neighbouring rebonded atoms at a step's foot (Ge–Br and Ge–H)", "note": "Its own record lists a doubt.", "r²SCAN+rVV10": 2.31, "HSE06-D3(BJ)": 2.31, "rev-vdW-DF2": 1.97, "RPBE": 1.63}, {"member": "at two neighbouring rebonded atoms at a step's foot (Si–Br and Ge–H)", "note": "Its own record lists a doubt.", "r²SCAN+rVV10": 2.68, "HSE06-D3(BJ)": 2.68, "rev-vdW-DF2": 2.33, "RPBE": 1.98}, {"member": "at two neighbouring rebonded atoms at a step's foot (Si–Br and Si–H)", "note": "Other bonds changed too, so its value isn't this step's."}], "agreement": {"margin": 0.03, "all methods but RPBE": {"on_each_member's_sign": {"agree": 2, "disagree": 0}, "on_each_pair's_order": {"agree": 1, "disagree": 0}}, "all methods": {"on_each_member's_sign": {"agree": 2, "disagree": 0}, "on_each_pair's_order": {"agree": 1, "disagree": 0}}, "HSE06-D3(BJ) against r²SCAN+rVV10": {"on_each_member's_sign": {"agree": 2, "disagree": 0}, "on_each_pair's_order": {"agree": 1, "disagree": 0}, "mean_difference": 0.0, "mean_absolute_difference_as_percent_of_the_mean_size": 0.0, "mean_absolute_difference_in_changes_between_members_as_percent_of_their_mean_size": 0.0}, "rev-vdW-DF2 against r²SCAN+rVV10": {"on_each_member's_sign": {"agree": 2, "disagree": 0}, "on_each_pair's_order": {"agree": 1, "disagree": 0}, "mean_difference": -0.345, "mean_absolute_difference_as_percent_of_the_mean_size": 13.8, "mean_absolute_difference_in_changes_between_members_as_percent_of_their_mean_size": 2.7}, "RPBE against r²SCAN+rVV10": {"on_each_member's_sign": {"agree": 2, "disagree": 0}, "on_each_pair's_order": {"agree": 1, "disagree": 0}, "mean_difference": -0.69, "mean_absolute_difference_as_percent_of_the_mean_size": 27.7, "mean_absolute_difference_in_changes_between_members_as_percent_of_their_mean_size": 5.4}}}]}